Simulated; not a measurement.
{"formula": "CuSiF6·4H2O", "space_group": "P2_1/c", "property": "effective masses", "method": {"name": "r²SCAN+rVV10 without spin–orbit coupling or phonons, as the bare bands' conductivity masses, averaged over each edge's carriers at 300 K", "program": "The DFT code and BoltzTraP2 26.3.1", "known_error": "We have no test on magnets or on bands as narrow as its electrons' and holes', whose masses depend strongly on the functional, and whose real carriers often hop as small polarons."}, "notes": ["A carrier's mass is the harmonic mean over directions.", "The distance to the next band is the least at one k-point, among the states within 0.1 eV of the edge.", "A density-of-states mass is that of one band with both spins which would hold as many carriers.", "The moments are held in their order, which a real crystal may have lost at 300 K. Another order, even of nearly the same energy, can halve or double a heavy mass.", "Values are capped at 50 mₑ. A heavier mass is only rough, and the interpolation's noise can make it far too light.", "Coordinates of k are in the reciprocal axes of the conventional cell.", "The remaining notes are on the crystal's structure and ground state.", "Without a U, the gap in r²SCAN+rVV10 of a compound with moments on an open d shell can be several times too narrow.", "r²SCAN+rVV10 can choose the wrong magnetic order, or give one to a crystal that really has none."], "caution": "Some of these results are doubtful; see the notes after them.", "structure": {"cell": {"a": 6.226, "b": 9.243, "c": 6.38, "beta": 110.99}, "sites": [["Cu", "2a", 0, 0, 0], ["H", "4e", 0.0236, 0.216, 0.2668], ["H", "4e", 0.2073, 0.7231, 0.4416], ["H", "4e", 0.2534, 0.097, 0.7962], ["H", "4e", 0.3329, 0.1587, 0.0486], ["Si", "2d", 0.5, 0, 0.5], ["O", "4e", 0.0944, 0.657, 0.3433], ["O", "4e", 0.2, 0.1337, 0.915], ["F", "4e", 0.2744, 0.0689, 0.5563], ["F", "4e", 0.3157, 0.5857, 0.7734], ["F", "4e", 0.4993, 0.1481, 0.3413]], "relaxed_in": "r²SCAN+rVV10", "starting_structure": "a calculated one from the Materials Project"}, "values": {"electron_mass_mₑ": "over 50", "electron_masses_by_direction_mₑ": {"at 4° from a": "over 50", "along b": "over 50", "at 4° from the normal to the ab plane": "over 50"}, "electron_density_of_states_mass_mₑ": 26, "effective_density_of_conduction_states_at_300_K_per_cm3": 3.4e+21, "conduction_bottom_at": "zone-boundary point k = (0.5, 0.5, −0.5)", "distance_to_the_next_conduction_band_of_its_spin_eV": 0.0, "distance_to_the_conduction_bottom_of_the_other_spin_eV": 3.24, "hole_mass_mₑ": "over 50", "hole_masses_by_direction_mₑ": {"at 11° from [101]": "over 50", "along b": "over 50", "at 12° from [10−1]": "over 50"}, "hole_density_of_states_mass_mₑ": 23, "effective_density_of_valence_states_at_300_K_per_cm3": 2.7e+21, "valence_top_at": "zone-boundary point k = (0.5, 0, 0)", "distance_to_the_next_valence_band_of_its_spin_eV": 0.0, "distance_to_the_valence_top_of_the_other_spin_eV": 0.66}, "ground_state": {"method": "r²SCAN+rVV10", "program": "dft", "energy_above_hull_meV_per_atom": 0, "magnetic_order": "ferromagnetic", "kind_of_order_is_decided_in_this_method": false}, "notes_on_the_results": {"notes": ["The conduction band comes within 0.02 eV of its bottom at the zone-boundary point k = (0.5, 0, 0) too.", "Electrons, whose edge lies at the zone-boundary point k = (0.5, 0.5, −0.5): 160 mₑ at 4° from a, 170 along b and 980 at 4° from the normal to the ab plane, with a harmonic mean of 230. Their band comes within 0.02 eV of that edge at the zone-boundary point k = (0.5, 0, 0), where the gap counts as direct. Their density-of-states mass, that of one band with both spins which would hold as many carriers as all their valleys do, is 26.3 mₑ. Two bands of one spin meet at the edge. The other spin's edge lies about 3.24 eV higher.", "Holes, whose edge lies at the zone-boundary point k = (0.5, 0, 0): 100 mₑ at 11° from [101], 140 along b and 420 at 12° from [10−1], with a harmonic mean of 150. Their density-of-states mass, that of one band with both spins which would hold as many carriers as all their valleys do, is 22.6 mₑ. At the edge's own wavevector, the next band of its spin lies 0.02 eV lower. Among the states within 0.1 eV of the edge, that vertical distance falls to zero. The other spin's edge lies about 0.66 eV lower.", "The gap of these bands, 1.79 eV, is well under HSE06's, 5.11, but HSE06 can overstate the gaps of such compounds, so either may be the nearer.", "The remaining notes are on the crystal's structure and ground state.", "The magnetic order is undecided, since the lowest states are too close to rank with confidence."]}, "run_times": {"this_property": ["r²SCAN+rVV10 single point with band energies, 5 runs (40 atoms, 120 k-points, spin-polarised): from 18 s (bands at 1 k-point) to 2.2 min (bands at 320 k-points) on 16 vCPUs (AMD EPYC), summing to 5.5 min.", "BoltzTraP2, band interpolation and Boltzmann transport (40 atoms, 4 bands, 52 irreducible k-points): 5 s on 4 vCPUs (AMD EPYC).", "Together these used 89 vCPU-minutes."]}}